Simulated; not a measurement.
{"formula": "Cs2ReH9", "space_group": "P-62m", "property": "electric field gradients and quadrupole couplings", "method": {"name": "r²SCAN", "program": "dft", "known_error": "In our tests on 74 crystals, 83 quadrupole couplings of various elements lay typically 10% from the measured ones, and within 25% four times in five, though small ones can be far off."}, "notes": ["The gradients are for atoms at rest. Vzz is the tensor's principal value of largest size. A coupling is the size of eQVzz/h, for the isotope's tabulated quadrupole moment Q (Stone, IAEA, INDC(NDS)-0833, 2021). A site's number counts its element's sites in the structure's order. The gradients are calculated with harder PAW data than usual, which can change the gradients at elements other than Re by about a tenth.", "Spin–orbit coupling is left out, which can move the gradients at and beside Re. In our tests it moved some heavy elements' by next to nothing, and Bi's in Bi₂Se₃ by over half.", "Our tests had no ²H.", "The remaining notes are on the crystal's structure and ground state.", "The gap in r²SCAN is typically 20 to 30% too narrow, by our tests.", "With spin–orbit coupling a gap in r²SCAN is usually too narrow, so it needn't be nearer the real one than the gap without."], "structure": {"cell": {"a": 10.444, "c": 6.03}, "sites": [["Cs", "3f", 0.41, 0, 0], ["Cs", "3g", 0.7385, 0, 0.5], ["Re", "1a", 0, 0, 0], ["Re", "2d", "1/3", "2/3", 0.5], ["H", "3f", 0.8396, 0, 0], ["H", "6i", 0.1155, 0, 0.1976], ["H", "6k", 0.158, 0.5275, 0.5], ["H", "12l", 0.235, 0.6925, 0.2976]], "relaxed_in": "r²SCAN", "starting_structure": "a guess, made by putting other elements into another crystal's structure, and relaxing or resizing it with learned potentials"}, "values": {"sites": {"Cs1": {"Vzz_1e21_V_per_m2": 5.45, "asymmetry": 0.5, "isotope": "133Cs", "quadrupole_coupling_size_MHz": 0.452, "highest_NQR_line_MHz": 0.094}, "Cs2": {"Vzz_1e21_V_per_m2": -5.17, "asymmetry": 0.68, "isotope": "133Cs", "quadrupole_coupling_size_MHz": 0.429, "highest_NQR_line_MHz": 0.087}, "Re1": {"Vzz_1e21_V_per_m2": -1.77, "asymmetry": 0.0, "Vzz_axis": "along c", "isotope": "187Re", "quadrupole_coupling_size_MHz": 83.2, "highest_NQR_line_MHz": 25.0}, "Re2": {"Vzz_1e21_V_per_m2": 3.4, "asymmetry": 0.0, "Vzz_axis": "along c", "isotope": "187Re", "quadrupole_coupling_size_MHz": 159, "highest_NQR_line_MHz": 47.8}, "H1": {"Vzz_1e21_V_per_m2": 1.29, "asymmetry": 0.09, "isotope": "2H", "quadrupole_coupling_size_MHz": 0.089, "highest_NQR_line_MHz": 0.069}, "H2": {"Vzz_1e21_V_per_m2": 1.23, "asymmetry": 0.04, "isotope": "2H", "quadrupole_coupling_size_MHz": 0.085, "highest_NQR_line_MHz": 0.064}, "H3": {"Vzz_1e21_V_per_m2": 1.27, "asymmetry": 0.04, "isotope": "2H", "quadrupole_coupling_size_MHz": 0.088, "highest_NQR_line_MHz": 0.067}, "H4": {"Vzz_1e21_V_per_m2": 1.2, "asymmetry": 0.01, "isotope": "2H", "quadrupole_coupling_size_MHz": 0.083, "highest_NQR_line_MHz": 0.062}}}, "ground_state": {"method": "r²SCAN", "program": "dft", "energy_above_hull_meV_per_atom": 0, "magnetic_order": "none"}, "notes_on_the_results": {"notes": ["By Löwdin's projections, Re1's d orbitals hold 6.00 electrons, and dxy + dx²−y² − (dxz + dyz)/2 − dz² is +0.01, with z along the axis of Vzz; Re2's d orbitals hold 6.02 electrons, and dxy + dx²−y² − (dxz + dyz)/2 − dz² is +0.01, with z along the axis of Vzz. These counts move charge from anions to cations, so they compare only between sites with like neighbours, and to about 0.03 electron. A positive imbalance makes Vzz more positive, but uneven p orbitals, which aren't counted, often outweigh it.", "The remaining notes are on the crystal's structure and ground state.", "The crystal's relaxation began in space group Amm2 with 36 atoms in the primitive cell, and ended within 0.03 Å of the higher symmetry of space group P-62m."]}, "run_times": {"this_property": ["r²SCAN single point with electric field gradients (36 atoms, 72 k-points, 800 eV cutoff): 22 s on 16 vCPUs (AMD EPYC).", "r²SCAN single point (36 atoms, 72 k-points): 9 s on 16 vCPUs (AMD EPYC).", "Together these used 8.3 vCPU-minutes."]}}